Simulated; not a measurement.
{"property": "binding of a point defect to a dislocation", "host": "Ge", "host_structure": "diamond-cubic", "dislocation": "perfect screw dislocation", "burgers_vector": "1/2⟨110⟩, 4.02 Å long", "line": "⟨110⟩", "form": "glide set, reconstructed with a double period, which in r²SCAN lies 0.06 eV/Å above the lowest form found", "defect": "interstitial He", "series": ["Interstitials at the perfect screw dislocation (glide set) in Ge, by defect", "Interstitial He at the dislocations of Ge, by dislocation", "Interstitial He at the perfect screw dislocation (glide set) in diamond-cubic elements, by host"], "definition": "The defect's energy in the perfect crystal less that at its best place found at the core, each over the same cell without it, so that a positive value means attraction. The defect is defined by the atoms added and removed, and may take any shape. The main value has the Fermi level 48% of the way up each method's own gap, which is about as near to the middle as the clean cores stay neutral in HSE06, and on each side the charge that HSE06 makes stable there, among those found. The cores' own bands keep their filling.", "cell": "A periodic cell of 576 atoms, 16.1 Å long along the line, has two straight dislocations of opposite sign. Each lies 20 Å from the nearest other, and the cell was strained to cancel its mean stress, except along the line. They were begun undissociated, and the cell is too small for widely split partials. One dislocation takes the defect.", "method": "Plane-wave PAW DFT in our DFT code, at 0 K, with no vibrations or spin–orbit coupling. Every run has a cutoff of 330 eV (the middle of its fade, and below the program's default for many elements), with our DFT code's larger frozen core for Ge, and Gaussian smearing of 0.01 eV. r²SCAN relaxed the structures, at its own lattice. The values in HSE06 and a dielectric-dependent r²SCAN hybrid (5.6% exact exchange, which is 1/ε∞ in r²SCAN) are single points on those. Each supercell's energy follows our DFT code's search for lower electronic states, magnetic ones included. The reference is a perfect supercell of 576 atoms with the same length along the line. Forces are under 0.02 eV/Å, at the k-point (¼, ¼, ¼). Charged cells have Kumagai and Oba's correction, with r²SCAN's static permittivity (a mean of 17.7), and the two cells are aligned by the potential at the atoms farthest from the cores. A charge counts only where our own test finds its carriers bound to the defect, and not spread through the cell or along a core. A carrier that only a hybrid's own relaxation would trap is missed.", "search": "At the core the learned potential PET-MAD made 96 relaxations, from unlike hollows and other places and from random leaps. At each charge of the main search another learned potential relaxed 76 starts. DFT relaxed 6 structures: the lowest of those, and at other charges its own lowest. The perfect crystal was searched likewise, with 2 in DFT.", "known_errors": "This kind of calculation missed its small check against measurements. In Si, r²SCAN binds neutral O 44% and neutral B 90% more strongly than measured, and neutral Au 53% more weakly, though measurements average over sites. A weaker check of sites, mostly against images of nitride alloys, passed with 9 of 10: in eight cases in GaN, AlN and diamond (four from one experiment) r²SCAN puts the solute on the observed side of the core, as its size alone would, and in GaN it picks the dislocation that gathers more Al, but not the one that gathers more Mg. Binding energies in other hosts, and the charge levels, are unchecked. In 15 repeats, a cell with 1.8 times the atoms changed r²SCAN's binding by 0.025 eV (3%) on average, and by up to 0.08 eV (20%) for a charged dopant in GaAs. In 5, a longer line changed it by 0.016 eV (1%) on average. In 29 random cases, two searches from different seeds, one twice as wide and neither with exchanges of atoms, gave main values within 0.05 eV in 25. For a vacancy and an interstitial in SiC they differed by 0.6 and 0.7 eV (19 and 66%). In 6 cases the energy at some charge differed by over 0.1 eV, so the other charges and the levels are less sure. On 67 bindings in 14 semiconductors, r²SCAN in VASP differed by 0.024 eV (2%) on average, and at most by 0.18 eV (43%), for Cu in InP. That leaves out five in which VASP ended in another spin state, and those in which it gave no value. In 58 tests of r²SCAN, PBEsol and RPBE on small cells, these settings gave forces within 0.5% of those at 600 eV with the default cores.", "doubts": ["Some of these results are doubtful; see the notes after them."], "charge": {"at_the_core": 0, "in_the_perfect_crystal": 0}, "binding_energy_eV": {"r²SCAN": 0.52, "HSE06": 0.5, "dielectric-dependent r²SCAN hybrid": 0.52}, "agreement": "All find attraction. They span 0.02 eV, or 4% of their mean size.", "by_charge": {"+2": {"r²SCAN at the core": "leaves holes in a band", "r²SCAN in the perfect crystal": "not calculated"}, "0": {"r²SCAN at the core": "12 Ge at 2.80–3.49 Å, 0.0 μB", "r²SCAN in the perfect crystal": "10 Ge at 2.51–2.85 Å, 0.0 μB", "binding_eV": {"r²SCAN": 0.52, "HSE06": 0.5}}, "−2": {"r²SCAN at the core": "leaves electrons in a band", "r²SCAN in the perfect crystal": "not calculated"}}, "charge_levels": {"about": "Transitions between the charges that count, in eV above the perfect crystal's valence edge, so with no shallow, hydrogen-like ones. HSE06 has only the charges that r²SCAN makes stable in or near its gap, at the core or in the crystal. The core's are given only within the window in which the clean core stays neutral, as judged by the clean array's bands and by opening a bond to trap two carriers.", "r²SCAN": {"crystal's_gap": 0.34, "in_the_perfect_crystal": "none found", "window": [0.05, 0.15], "at_the_core": "none found", "binding_eV_with_the_Fermi_level_at_the_window's_ends": [0.52, 0.52]}, "HSE06": {"crystal's_gap": 0.77, "in_the_perfect_crystal": "none found", "window": [0.17, 0.42], "at_the_core": "none found", "binding_eV_with_the_Fermi_level_at_the_window's_ends": [0.5, 0.5]}}, "by_place": {"about": "r²SCAN's binding at each unlike place that it relaxed, with the charge 0 there and in the perfect crystal.", "columns": ["x from the core's middle (Å)", "y", "the clean site's volume (% over the crystal's)", "nearest atoms", "binding (eV)"], "rows": [[1.6, 1.3, 3.5, "12 Ge at 2.80–3.49 Å", 0.52], [-1.3, 0.9, 4.1, "10 Ge at 2.77–3.23 Å", 0.36], [0.3, 1.7, 3.6, "8 Ge at 2.61–2.97 Å", 0.29]]}, "structures_in_r²SCAN": {"about": "Of the main states. Atoms are given in Å from the guest, with z along the line, and at the core y normal to {111}. The crystal's nearest neighbours are 2.46 Å apart. An interstitial's clean site is the six nearest atoms of the clean cell. A Löwdin charge depends on its basis, and suits only a comparison of the two places.", "clean_core": {"period_ang": 8.03, "in_8.03_ang_of_line": {"rings_of_3_4_5_or_7_atoms": {"5": 4, "7": 8}, "atoms_without_their_four_usual_neighbours": {}}, "shortest_and_longest_bonds_ang": {"Ge–Ge": [2.4, 2.64]}, "least_and_greatest_bond_angle_deg": [92, 126]}, "at_the_core": {"ang_from_the_core's_middle": 2.1, "clean_site's_Voronoi_volume_percent_over_the_crystal's": 3.5, "electron's_potential_energy_at_the_clean_site_over_the_far_atoms'_eV": 0.01, "nearest_atoms": "12 Ge at 2.80–3.49 Å", "host_atoms_that_moved_over_0.3_bonds": 2, "Lowdin_charge_e": 0.03, "moment_added_to_the_cell_muB": 0.0, "atoms": ["He 0.00 0.00 0.00", "Ge 1.45 -1.15 -2.10", "Ge -0.24 2.62 1.03", "Ge 1.44 -0.92 2.26", "Ge -2.45 -0.79 -1.30", "Ge -2.46 -0.70 1.35", "Ge -0.25 2.53 -1.54", "Ge 2.47 -1.77 0.09", "Ge 1.52 1.26 -2.55", "Ge -0.77 -1.88 2.64", "Ge 1.17 1.53 2.74", "Ge -2.45 1.73 1.69", "Ge -0.80 -1.92 -2.80", "Ge -2.46 1.59 -2.02"]}, "in_the_perfect_crystal": {"nearest_atoms": "10 Ge at 2.51–2.85 Å", "host_atoms_that_moved_over_0.3_bonds": 0, "Lowdin_charge_e": 0.05, "moment_added_to_the_cell_muB": 0.0, "relaxation_volume_from_the_cell's_pressure_ang3": 4.7, "atoms": ["He 0.00 0.00 0.00", "Ge -1.18 0.84 -2.05", "Ge -1.18 0.84 2.05", "Ge 0.00 -2.51 0.00", "Ge 2.36 0.84 0.00", "Ge 2.33 -1.64 0.00", "Ge -1.16 -1.64 -2.01", "Ge 1.16 1.65 -2.01", "Ge 1.16 1.65 2.01", "Ge -1.16 -1.64 2.01", "Ge -2.33 1.65 0.00"]}}, "notes_on_the_results": {"doubts": ["With the guest taken out again, the dislocation relaxed up to 0.40 eV below the clean cell in r²SCAN. In every method such a fall is taken off the binding of each state whose core has changed in that way, which for the main one is 0.40 eV in r²SCAN, 0.43 eV in HSE06 and 0.43 eV in the dielectric-dependent r²SCAN hybrid. A state that is only about halfway there is unsure by the whole fall, and a level includes any difference between its two charges' falls.", "In r²SCAN the clean cell would itself take up charge at that Fermi level, so the neutral line isn't the true reference there.", "Our DFT code warned of gap_may_close in HSE06 and the dielectric-dependent r²SCAN hybrid."]}, "run_times": ["r²SCAN relaxation of the host alone in the dipole's cell, with a search for lower electronic states, in our DFT code (576 atoms): 391 s on 32 vCPUs (AMD EPYC).", "a search of a defect's sites and shapes, with the learned potential PET-MAD, 2 runs (576 atoms): 274 to 487 s each on 16 vCPUs (AMD EPYC).", "r²SCAN relaxation of the defect in the dipole's cell, with a search for lower electronic states, in our DFT code, 6 runs (577 atoms): 28 to 39 s each on one H100.", "relaxations with a learned potential, and not DFT, 6 runs (577 atoms): 7 to 20 s each on one shared H100.", "r²SCAN relaxation of the host after the guest has left, in the dipole's cell, with a search for lower electronic states, in our DFT code (576 atoms): 27 s on one H100.", "HSE06 single point of the defect in the dipole's cell, with a search for lower electronic states, in our DFT code (577 atoms): 49 s on one H100.", "HSE06 single point of the host alone in the dipole's cell, with a search for lower electronic states, in our DFT code (576 atoms): 47 s on one H200.", "HSE06 single point of the host after the guest has left, in the dipole's cell, with a search for lower electronic states, in our DFT code (576 atoms): 48 s on one H100.", "r²SCAN relaxation of carriers that the clean core traps, in the dipole's cell, with a search for lower electronic states, in our DFT code, 2 runs (576 atoms): 489 to 642 s each on 32 vCPUs (AMD EPYC).", "dielectric-dependent r²SCAN hybrid single point of the defect in the dipole's cell, with a search for lower electronic states, in our DFT code (577 atoms): 65 s on one H100.", "dielectric-dependent r²SCAN hybrid single point of the host alone in the dipole's cell, with a search for lower electronic states, in our DFT code (576 atoms): 63 s on one H100.", "dielectric-dependent r²SCAN hybrid single point of the host after the guest has left, in the dipole's cell, with a search for lower electronic states, in our DFT code (576 atoms): 62 s on one H100.", "r²SCAN relaxation of the host alone in the perfect supercell, with a search for lower electronic states, in our DFT code (576 atoms): 359 s on 32 vCPUs (AMD EPYC).", "r²SCAN relaxation of the defect in the perfect supercell, with a search for lower electronic states, in our DFT code, 2 runs (577 atoms): 28 to 33 s each on one H100.", "HSE06 single point of the defect in the perfect supercell, with a search for lower electronic states, in our DFT code (577 atoms): 49 s on one H100.", "HSE06 single point of the host alone in the perfect supercell, with a search for lower electronic states, in our DFT code (576 atoms): 46 s on one H200.", "dielectric-dependent r²SCAN hybrid single point of the defect in the perfect supercell, with a search for lower electronic states, in our DFT code (577 atoms): 69 s on one H100.", "dielectric-dependent r²SCAN hybrid single point of the host alone in the perfect supercell, with a search for lower electronic states, in our DFT code (576 atoms): 62 s on one H200."]}